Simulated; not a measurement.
{"formula": "BaPtV2O8", "space_group": "C2/m", "property": "lattice thermal conductivity", "of": {"temperature_K": 300}, "method": {"name": "harmonic phonons by finite displacements in r²SCAN", "program": "Our DFT code for the forces and phonopy 4.13 for the interpolation, with our own scripts for the force constants and sums", "known_error": "In our tests of r²SCAN, 11 of 136 crystals with a measured structure had an imaginary mode, and in 7 crystals whose lowest mode was at 20i to 73i cm⁻¹, VASP's lay within 9 cm⁻¹ of it."}, "notes": ["Wavevectors q are in the reciprocal axes of the conventional cell.", "The values leave out spin–orbit coupling.", "The remaining notes are on the crystal's structure and ground state.", "In our tests on thirteen oxides of pentavalent V, the gap in r²SCAN was from 13% narrower than the measured one to 30% wider, and more often wider."], "caution": "Some of these results are doubtful; see the notes after them.", "values": {"conductivity_W_per_m_K": null}, "structure": {"cell": {"a": 8.523, "b": 5.591, "c": 7.656, "beta": 94.34}, "sites": [["Ba", "2a", 0, 0, 0], ["Pt", "2c", 0, 0, 0.5], ["V", "4i", 0.3744, 0, 0.702], ["O", "4i", 0.2293, 0, 0.5388], ["O", "4i", 0.3129, 0, 0.902], ["O", "8j", 0.009, 0.2422, 0.3107]], "relaxed_in": "r²SCAN", "starting_structure": "a calculated one, made by putting other elements into a structure from the Materials Project or the Crystallography Open Database and relaxing it with the learned potential PET-OMat"}, "ground_state": {"method": "r²SCAN", "program": "our DFT code", "energy_above_hull_meV_per_atom": 0, "magnetic_order": "none"}, "notes_on_the_results": {"notes": ["No conductivity was calculated, since the Boltzmann equation needs every phonon to be real.", "There are imaginary modes at 2 of the 6 wavevectors that were calculated. The lowest calculated mode is 39i cm⁻¹ at q = (1, 0, 1/2). It has 72% of its kinetic energy on Ba and 26% on O, and moves the atoms mostly along b. Ba moves furthest. So the crystal would distort at 0 K, unless zero-point motion prevents it. Heat can make such a structure stable, which harmonic phonons can't show."]}, "run_times": {"this_property": ["Our DFT code, r²SCAN single point, 27 runs (12 atoms, 128 k-points): 19 to 48 s each on 4 vCPUs (AMD EPYC), summing to 15 min.", "Our DFT code, r²SCAN single point, 74 runs (24 atoms, 64 k-points): 13 to 27 s each on 16 vCPUs (AMD EPYC), summing to 22 min.", "Our DFT code, r²SCAN DFPT permittivity and Born charges with their ground state (12 atoms, 96 k-points, further k-points of its own for the field's response): 12 s on 16 vCPUs (AMD EPYC).", "phonopy, phonon spectrum and thermal properties from given force constants (12 atoms): 3 s on 4 vCPUs (AMD EPYC).", "phonopy, phonon density of states from given force constants (12 atoms): 2 s on 4 vCPUs (AMD EPYC).", "Together these used 6.8 vCPU-hours."]}}